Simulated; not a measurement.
{"formula": "ThTe2I2", "space_group": "C2/m", "property": "orbital make-up of the electronic states", "method": {"name": "r²SCAN+rVV10, with Löwdin's projections of the states", "program": "our DFT code", "known_error": "In our tests on 61 crystals, our DFT code and VASP agreed within 0.05 eV on a centre and 1 point on a share nine times in ten, but another choice of orbitals often changes a share by 10 to 60% of itself, and typically moves a centre by 0.1 eV, or by 0.3 for an early metal's d and 0.7 for a metal's p."}, "notes": ["Our DFT code projects the states on free atoms' orbitals, made orthogonal by Löwdin's method, and our own script averages over energy, so counts and shares are approximate.", "A shell's centre is the mean energy of the middle 80% of its filled states, over all its element's atoms, and its marks are the means around their 10% and 90% points. Its count includes its share of the bonds, so a formally empty shell has one too.", "Energies are from the valence-band top, and states are counted down to −12 eV, or −17 for Th 6d, Te 5s, Te 5p and I 5p. A shell may have gaps between its marks, so its centre is a mean and needn't be a level. Weight in a distant band can pull a mark far out, and the centre too.", "The shares of the highest filled and the lowest empty state are means over any states that are degenerate with them. Those within 0.3 eV can differ, since a flatter band nearby can outweigh that state.", "In reality the 5f states of Th are much changed by spin–orbit coupling and by correlation, which are left out, so their figures are only a rough guide.", "The rest of the states lies in shells that aren't named, such as most elements' outer s, or in no orbital, as between the atoms. Most metals' empty p shells aren't projected on, so their neighbours' counts and shares take in part of that weight.", "The d shell of Th is wide enough to take in part of the neighbours' states, so its weight in the filled states can be too high.", "The f shell of Th is empty in the free atom, so its count is mixed in from other states, and its weight in the filled states depends much on the projection.", "r²SCAN puts the empty f levels of Th too low, so their share of the lowest empty states can be too high.", "These states are calculated without spin–orbit coupling, which would split I 5p, Te 5p, Th 5f and Th 6d."], "caution": "The crystal's structure or ground state is in some doubt; see the notes after the results.", "structure": {"cell": {"a": 7.665, "b": 14.416, "c": 7.758, "beta": 110.69}, "sites": [["Th", "4g", 0, 0.1422, 0], ["Te", "4i", 0.1324, 0, 0.3424], ["Te", "4i", 0.3438, 0, 0.1214], ["I", "8j", 0.2294, 0.2081, 0.7451]], "relaxed_in": "r²SCAN+rVV10", "starting_structure": "a measured one from the Crystallography Open Database"}, "values": {"filled_shells": {"Th 6d": {"electrons_per_atom": 2.5, "centre_eV": null, "lower_mark_eV": null, "upper_mark_eV": -0.7}, "Th 5f": {"electrons_per_atom": 0.6, "centre_eV": -1.44, "lower_mark_eV": -3.5, "upper_mark_eV": -0.3}, "Te 5s": {"electrons_per_atom": 1.8, "centre_eV": -10.39, "lower_mark_eV": -11.7, "upper_mark_eV": -7.1}, "Te 5p": {"electrons_per_atom": 4.1, "centre_eV": -1.97, "lower_mark_eV": -4.1, "upper_mark_eV": -0.4}, "I 5p": {"electrons_per_atom": 5.2, "centre_eV": -2.4, "lower_mark_eV": -3.7, "upper_mark_eV": -1.2}}, "shares_within_0.3_eV_of_the_valence_band_top_percent": {"Te 5p": 73, "Th 6d": 11, "Th 5f": 9, "I 5p": 5, "Te 5s": 1, "the rest": 1}, "shares_within_0.3_eV_of_the_conduction_band_bottom_percent": {"Te 5p": 80, "Te 5s": 6, "Th 5f": 5, "Th 6d": 4, "I 5p": 2, "the rest": 4}, "shares_of_the_highest_filled_state_percent": {"Te 5p": 73, "Th 6d": 11, "Th 5f": 9, "I 5p": 5, "Te 5s": 1, "the rest": 1}, "shares_of_the_lowest_empty_state_percent": {"Te 5p": 78, "Te 5s": 7, "Th 5f": 5, "Th 6d": 4, "I 5p": 2, "the rest": 5}}, "ground_state": {"method": "r²SCAN+rVV10", "program": "our DFT code", "energy_above_hull_meV_per_atom": 0, "magnetic_order": "none"}, "notes_on_the_results": {"notes": ["Part of Th 6d lies far down, among the s bands, which pull its lower mark down to −10.5 eV, and can pull its centre too, which comes out at −3.09 eV, so neither is given as a value.", "The remaining notes are on the crystal's structure and ground state.", "At its size, the gap in r²SCAN+rVV10 is typically 20 to 40% too narrow, by our tests, and can be under half the real one."]}, "run_times": {"this_property": ["Our DFT code, r²SCAN+rVV10 single point with density of states (10 atoms, 4×4×4 k-mesh, 648-point k-mesh for the density of states): 50 s on 16 vCPUs (AMD EPYC)."]}}